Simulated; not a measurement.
{"formula": "NpOs2", "space_group": "Fd-3m", "property": "Bader charges", "method": {"name": "r²SCAN, with Bader's analysis of the density", "program": "our DFT code", "known_error": "In our tests on over 100 crystals, our DFT code's and VASP's mean charges of an element differed by 0.01 e in the median, and by about 0.3 e at most, in perchlorates, where our DFT code's match a calculation with all the electrons."}, "notes": ["A Bader charge is not an oxidation state: in a salt it's usually smaller, and in an alloy it also counts how the atoms share the space.", "Our own script averages the atoms' charges, and gives any maximum of the density on a bond between two like atoms of a non-metal or metalloid to those atoms.", "Electrons between the atoms, as in an electride, count as an atom's unless the density has a maximum there.", "The values leave out spin–orbit coupling.", "The remaining notes are on the crystal's structure and ground state.", "A real form can lie above another if it is made at high pressure or temperature. DFT can also misrank two forms, as r²SCAN puts rutile above anatase, and hcp Co above bcc.", "A partly filled 5f shell has several states in r²SCAN, and a calculation can end in one that is up to 0.1 eV per atom above the lowest, with another gap and another ranking of the magnetic orders. In our tests, r²SCAN's volumes for metals with moments on uranium, plutonium or americium ran from 6% too small to 15% too large.", "The ground state's moments on neptunium are the spins alone, without the orbital moments that spin–orbit coupling brings. The real moments on neptunium, and their order, may be quite different, and in many such metals they vanish.", "DFT can miss strong correlation in the 5f bands of neptunium, so the real states at the Fermi level may be quite different.", "r²SCAN can give a metal moments that are too large, or that the real one lacks, and can choose the wrong order."], "caution": "The crystal's structure or ground state is in some doubt; see the notes after the results.", "structure": {"origin_choice": 2, "cell": {"a": 7.554}, "sites": [["Np", "8a", 0.125, 0.125, 0.125], ["Os", "16d", 0.5, 0.5, 0.5]], "relaxed_in": "r²SCAN", "starting_structure": "a measured one from the Crystallography Open Database"}, "values": {"mean_charges_e": {"Np": 1.36, "Os": -0.68}, "mean_basin_volumes_Å3": {"Np": 18.1, "Os": 17.9}}, "ground_state": {"method": "r²SCAN", "program": "our DFT code", "energy_above_hull_meV_per_atom": 14, "magnetic_order": "ferromagnetic"}, "notes_on_the_results": {"notes": ["The remaining notes are on the crystal's structure and ground state.", "The crystal lies 14 meV per atom above another structure of this formula, one built by analogy with a form of CeOs₂, in space group P6_3/mmc."]}, "run_times": {"this_property": ["Our DFT code, r²SCAN single point with Bader charges (6 atoms, 9×9×9 k-mesh, spin-polarised): 39 s on 4 vCPUs (AMD EPYC)."]}}